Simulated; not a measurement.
{"formula": "La3Si2", "space_group": "P4/mbm", "property": "barrier to an atom's migration", "of": {"atom": "La", "mechanism": "vacancy", "path": "the easiest"}, "method": {"name": "r²SCAN in a supercell, on paths from nudged elastic bands in the learned potential PET-OMat", "program": "The DFT code, with UPET 0.3.1 and ASE 3.30 for the paths", "known_error": "For vacancies in eight pure metals in our tests, plain r²SCAN missed measured barriers by 0.12 eV on average."}, "notes": ["The barrier is the least energy, above the lowest form of one isolated vacancy, at which the hops that were found join into an endless path. The energy to make the vacancy, its binding to other defects, and zero-point motion are left out.", "The supercell has 60 atoms and repeats every 11.2 Å, with the crystal's lattice held. The vacancy is neutral, since the crystal is a metal.", "The potential's own figures come from structures that the learned potential PET-OMat relaxed and DFT didn't. The potential was trained on PBE.", "Only hops between La's own sites were tried, though in an alloy a path through another element's may be lower.", "Within one search, any second potential only recalculates the energies, with no atom moved, and its figures aren't given here.", "An element's sites are numbered in the order in which the structure lists them.", "The search follows a limited number of forms and hops, and can miss a lower path.", "Fixed settings of the search for hops, unless a run says otherwise: BFGS relaxes the defect's forms to 0.015 eV/Å or for 150 steps, whichever comes first. Each hop is first relaxed halfway along, in up to 5 of the roomiest ways past the atoms in between. Only hops that may bear on a barrier, and a few more, get a band, by one of those ways. Another way gets one only if its middle lies below that band's top, so a lower way can be missed. A band starts with 5 to 9 images between its ends, and has springs of 1 eV/Å² and the improved tangent. FIRE moves it to 0.3 eV/Å or for 25 steps, and then, with its top image climbing and looser limits for the others, to 0.04 eV/Å or for 80 steps. A band that passes a resting place is split there. A top image that hasn't settled is then moved on its own, by BFGS. A hop is given up if its ends relax to other places, if over 0.12 eV/Å is left on its top image, or if an atom jumps over 2.2 Å between images. In a larger cell BFGS relaxes each form and saddle to 0.01 eV/Å or for 110 steps, with a saddle kept from moving along its unstable mode, or along its band if none is found. It counts as lost there if its fastest atom's distance to one of its 4 nearest neighbours changes by over 0.3 Å. Any band still running 120 minutes into the search is stopped, and so is any relaxation at 180 minutes.", "Fixed settings of the denser bands in PET-OMat: up to 12 hops that still have no saddle, and may decide the easiest path or the barrier that was asked for, get such bands from two starts, and keep the lower. Those have 7 to 35 images between their ends, whatever number the run has set, and springs of 5 eV/Å². FIRE moves them whole for up to 250 steps, and only then do their top images climb, by BFGS. They are given up 220 minutes into the search, and in this potential the search's other two limits on time are 180 minutes longer than usual.", "Fixed settings of DFT's correction of a hop: it takes up to 10 quasi-Newton steps, which start from the potential's force constants and move no atom over 0.2 Å. They end once the next is predicted to change the energy by under 0.02 eV, or 0.06 after the last that is allowed, and that change is added. A saddle whose first forces reach 0.15 eV/Å (rms) is also tested by a step off it, if any step is left."], "caution": "Some of these results are doubtful; see the notes after them.", "structure": {"cell": {"a": 7.954, "c": 4.471}, "sites": [["La", "2a", 0, 0, 0], ["La", "4h", 0.1763, 0.6763, 0.5], ["Si", "4g", 0.3915, 0.8915, 0]], "relaxed_in": "r²SCAN", "starting_structure": "a calculated one from the Materials Project"}, "values": {"barrier_eV": 1.0, "path_crosses_the_crystal": "in all three directions", "hops_calculated_in_DFT": [{"between": "La1 and La2", "length_Å": 3.69, "saddle_above_the_lowest_form_eV": 1.0}], "energy_above_the_lowest_form_eV": {"La1": 0.0, "La2": 0.93}, "neighbours_of_the_moving_atom": {"at_the_limiting_saddle": "2 Si at 2.95 Å and 4 La at 3.42 to 3.85 Å", "nearest_other_atom_there": "Si at 3.79 Å", "nearest_Si_there_had_they_not_moved": "2.65 to 2.73 Å", "nearest_Si_when_it_is_on_its_lattice_site": "6 at 3.23 to 3.30 Å"}, "by_the_learned_potential_alone": {"barrier_without_size_correction_eV": null, "energies_along_the_limiting_hop_without_size_correction_eV": [0.0, 0.25, 0.75, 1.16, 1.26, 1.17, 1.09], "limiting_hop_bows_by_Å": 0.0}}, "ground_state": {"method": "r²SCAN", "program": "dft", "energy_above_hull_meV_per_atom": 12, "magnetic_order": "ferromagnetic", "kind_of_order_is_decided_in_this_method": false}, "notes_on_the_results": {"notes": ["In PET-OMat the perfect supercell is slightly unstable: relaxed from small random shifts, its atoms end up to 0.20 Å from their sites, and its energy falls by 1.2 meV per atom, or 0.07 eV in all. The hops are those of the distorted supercell, with one of each kind standing for the rest.", "As the potential relaxes it in this supercell, without DFT, the vacancy is lowest at La1. It is 1.09 eV higher at La2.", "The barrier isn't corrected for the strain between the defect and its periodic copies, which is often worth 0.1 eV. The potential's correction, from a cell of 240 atoms (20.8 Å), wasn't applied, since its energies shift there against each other by up to 0.40 eV, which is more than strain would explain, so the cell's size may matter more than usual. With the larger cell's energies, the potential's own barrier would go from 1.26 to 1.10 eV. No elastic band was run there, and its forms and saddles were only relaxed again, so one of them may have turned into another.", "The supercell's net moment is 2.9 μB with the vacancy at rest, and 3.5 at the saddle. Each was started from one pattern of spins, and other states of the spins or orbitals, which weren't searched, could shift the barrier.", "On the potential's vacancy and saddle, r²SCAN found forces of 0.10 eV/Å (rms). Relaxing them in r²SCAN moved atoms by up to 0.22 Å. That took 1 step for the vacancy and 2 steps for the saddle.", "Of 5 candidate hops, the potential has a finished band for 1. Those with no finished band include one from La2 to La2, of 3.97 Å along ⟨110⟩, whose roughly relaxed middle lies at 2.05 eV.", "The potential's own barrier has no value, since the vacancy's forms shift against each other by 0.40 eV between supercells of 60 and 240 atoms. Taken as they stand, its energies give 1.26 eV in this supercell. PET-OMat takes no spins as input, and learned mostly from parallel ones.", "The remaining notes are on the crystal's structure and ground state.", "The magnetic order is undecided, since the lowest states are too close to rank with confidence. DFT often gives a metal weak moments that the real one lacks, so this one's may not be real."]}, "run_times": {"this_property": ["The learned potential PET-OMat, relaxations and nudged elastic bands for a vacancy's hops, then single points of the smaller cell in MACE-MPA-0 (59 atoms, at least 1 path, minima and saddles relaxed again with 239 atoms): 1.9 min on 16 vCPUs (Intel Xeon).", "The learned potential PET-OMat, finite-difference Hessian to precondition DFT's steps, 3 runs (59 atoms): 49 to 50 s each on 4 vCPUs (AMD EPYC), summing to 2.5 min.", "r²SCAN single point, 9 runs (59 atoms, 36 k-points, spin-polarised): 9.0 to 26 min each on 16 vCPUs (AMD EPYC), summing to 2.7 h.", "Together these used 44 vCPU-hours."]}}